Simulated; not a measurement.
{"formula": "Cu2CdSiSe3S", "space_group": "Cm", "property": "point defect", "of": {"defect": "In on Cd's site"}, "method": {"name": "HSE06 supercell at one k-point, with the atoms held where r²SCAN left them after a search in PBEsol, and corrected for its size", "program": "VASP 6.6.1, with our DFT code for the band gap and the permittivities, our DFT code for the step to the valence-band top, and pydefect 0.10.1 for the correction", "known_error": "Twenty donors' levels were 0.13 eV from measured ones on average, but the eight deeper than 0.1 eV were 0.3 off and the worst 1.2. Any check of this hybrid's levels against measurement, here or in the notes, used r²SCAN's step from the supercell's highest filled level to the valence-band top. None was repeated with the hybrid's own step, which is used here. That step is calculated in our DFT code, and is taken to be the same in VASP."}, "notes": ["Charges from +1 to −1 were calculated, in a supercell of 48 atoms whose images lie 10.4 Å apart. There, at one mean-value k-point, away from Γ, VASP relaxed eleven defect structures with PBEsol, and then, with r²SCAN, the best at each charge that the defect held. A relaxation stops, often at its first step in the second functional, once it is predicted to gain under 4 meV more in the first or 8 meV in the second, and that gain is counted. One that runs out of steps may have up to 50 meV left. The size correction (after Kumagai and Oba) uses a static permittivity of 10.1 to 11.2 by axis.", "Only the nearest neighbours are listed, so longer bonds may be left out.", "The remaining notes are on the crystal's structure and ground state.", "r²SCAN puts Cu's and Ag's filled d levels too high, so such a compound's gap is typically 0.6 to 1.1 eV too narrow, and can close."], "caution": "Some of these results are doubtful; see the notes after them.", "values": {"host_band_gap_eV": 1.67, "stable_charges": [1, 0, -1], "transition_levels": [{"charges": "+1/0", "above_valence_band_eV": 1.44, "below_conduction_band_eV": 0.24}, {"charges": "0/-1", "above_valence_band_eV": 1.44, "below_conduction_band_eV": 0.23}]}, "structure": {"cell": {"a": 7.996, "b": 8.022, "c": 6.658, "beta": 126.3}, "sites": [["Cu", "4b", 0, 0.2357, 0], ["Cd", "2a", 0.4883, 0, 0.4791], ["Si", "2a", 0.9994, 0, 0.4806], ["Se", "2a", 0.6423, 0, 0.2172], ["Se", "4b", 0.1274, 0.2235, 0.7484], ["S", "2a", 0.0897, 0, 0.2321]], "relaxed_in": "r²SCAN", "starting_structure": "a calculated one from the Open Quantum Materials Database"}, "ground_state": {"method": "r²SCAN", "program": "our DFT code", "energy_above_hull_meV_per_atom": 7, "magnetic_order": "none"}, "notes_on_the_results": {"notes": ["VASP then ran HSE06 on three of the defect's structures and on the perfect cell, with the atoms held. Those are the states that were stable in r²SCAN or might become so, and the hybrid hasn't tested any other charge. The valence-band top is the perfect cell's highest level, moved by HSE06's own step from its k-point to the true top, and the gap of 1.7 eV is HSE06's by our DFT code. The step from the perfect cell's highest filled level to the valence-band top is 0.26 eV, by two HSE06 runs in our DFT code on r²SCAN's structures: the perfect supercell at its one k-point, and the crystal's own cell on a k-mesh. Having only one k-point shifts that level, usually downwards through the exact exchange, and counting the step from it cancels that error.", "As the Fermi level rises through the gap, the defect's charge goes from +1 to 0, then −1. (+1/0) lies 1.44 eV above the valence-band top and 0.24 eV below the conduction-band bottom. (0/−1) lies 1.44 eV above the valence-band top and 0.23 eV below the conduction-band bottom.", "Counting from the valence-band top, the study from r²SCAN's energies, in the same gap, has (+1/0) at 1.46 eV; (0/−1) at 1.55 eV.", "At a charge of +1, it has 1 S at 2.54 Å and 3 Se at 2.62 Å, where Cd had 1 S at 2.58 Å and 3 Se at 2.65 Å. At a charge of 0, with one unpaired electron and 39% of the atoms' spin on one In, it has 1 S at 2.69 Å and 3 Se at 2.78 Å, where Cd had 1 S at 2.58 Å and 3 Se at 2.65 Å. At a charge of −1, it has 1 S at 2.84 Å, 3 Se at 2.88 to 3.05 Å and 2 Cu at 3.14 to 3.34 Å, where Cd had 1 S at 2.58 Å and 3 Se at 2.65 Å, and lies 0.7 Å off the site.", "The charge 0 is stable by only 0.01 eV, which is within this method's error, so it may not be stable at all."]}, "run_times": {"this_property": ["Our DFT code, r²SCAN single point (8 atoms, 60 k-points): 9 s on 4 vCPUs (AMD EPYC).", "Our DFT code, HSE06 single point with band energies (8 atoms, 100 k-points, bands at 2 k-points): 2.0 min on 16 vCPUs (Intel Xeon).", "Our DFT code, r²SCAN single point with band energies (8 atoms, 5×5×5 k-mesh, bands at 4 k-points): 28 s on 4 vCPUs (Intel Xeon).", "Our DFT code, r²SCAN DFPT Γ-point phonons, permittivity and Born charges with their ground state (8 atoms, 128 k-points, 432-point k-mesh for the density and further k-points of its own for the field's response): 2.2 min on 16 vCPUs (AMD EPYC).", "pydefect, finite-size charge corrections, 12 runs: 2 to 4 s each on 4 vCPUs (Intel Xeon), summing to 40 s.", "Our DFT code, HSE06 single point of the perfect supercell for the step to the valence-band top (48 atoms, 1 k-point): 18 s on 16 vCPUs (Intel Xeon).", "Our DFT code, HSE06 single point with band edges for the step to the valence-band top (8 atoms, 125 k-points): 22 s on 16 vCPUs (Intel Xeon).", "Its runs, timed or not, include those on the perfect crystal, and the semilocal search for the defect's structures."]}}